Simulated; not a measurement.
{"formula": "Cd3ZnSe4", "space_group": "P-43m", "property": "band gap under pressure", "method": {"name": "r²SCAN+rVV10, from cells of slightly less and more volume with the shape and atoms relaxed, at 0 K", "program": "dft", "known_error": "In our tests of r²SCAN on nine mostly stiff crystals without moments, the gap's dE/d ln V was on average 1.0 eV from the measured one and its dE/dP 7 meV per GPa, though a soft crystal's error per GPa can be many times that."}, "notes": ["The remaining notes are on the crystal's structure and ground state.", "The gap in r²SCAN+rVV10 is typically 20 to 30% too narrow, by our tests."], "structure": {"cell": {"a": 5.984}, "sites": [["Cd", "3c", 0, 0.5, 0.5], ["Zn", "1a", 0, 0, 0], ["Se", "4e", 0.2375, 0.2375, 0.2375]], "relaxed_in": "r²SCAN+rVV10", "starting_structure": "a calculated one from the Materials Project"}, "values": {"gap_slope_with_pressure_meV_per_GPa": 46.4, "gap_slope_with_log_volume_eV": -2.65, "least_direct_gap_slope_with_log_volume_eV": -2.65, "hydrostatic_bulk_modulus_GPa": 57.1}, "ground_state": {"method": "r²SCAN+rVV10", "program": "dft", "energy_above_hull_meV_per_atom": 9, "band_gap_eV": 1.17, "magnetic_order": "none"}, "notes_on_the_results": {"notes": ["With 2% less and more volume (steps of 0.02 in ln V), and the shape and atoms relaxed, the pressure changes by +1.19 and −1.09 GPa, which is a bulk modulus of 57.1 GPa.", "The r²SCAN+rVV10 gap changes by +53 meV when squeezed and by −53 meV when stretched, so dE/d ln V is −2.65 eV and dE/dP is 46.4 meV per GPa.", "The gap stays direct, so the least direct gap has nearly the same slope."]}, "run_times": {"this_property": ["r²SCAN+rVV10 relaxation in a fixed cell, 2 runs (8 atoms, 256 k-points, 2 steps): 11 s each on 16 vCPUs (AMD EPYC).", "r²SCAN+rVV10 relaxation in a fixed cell (8 atoms, 256 k-points, 2 steps): 23 s on 4 vCPUs (AMD EPYC).", "r²SCAN+rVV10 single point with band energies, 3 runs (8 atoms, 54 k-points, bands at 26 k-points): 13 to 14 s each on 4 vCPUs (AMD EPYC), summing to 41 s.", "Together these used 10 vCPU-minutes."]}}